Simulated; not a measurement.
{"formula": "La2Cu3ZnGe4", "space_group": "P-4m2", "property": "relaxed structure and formation energy", "method": {"name": "r²SCAN", "program": "dft", "known_error": "On alloys and other crystals with few anions or none in our tests, it missed measured formation enthalpies by 0.05 eV per atom and volumes by 1.5% on average. Its competing phases and elements may have used any of our builds. Put on one zero, their energies agreed within 0.13 meV per atom in nine of ten, but about one magnetic run in fifty ended in another state."}, "notes": ["A learned potential took the relaxation's first steps, and DFT finished it. No distortion of lower symmetry was looked for, except any that an order of spins or orbitals brings, so the crystal may be unstable against one.", "The hull is built from a list of measured and predicted phases of these elements, in the same method. Most of those were relaxed by a learned potential and then loosely by DFT, which in a few left the potential's cell as it was.", "In our tests the cohesive energies of 22 transition metals missed by 0.4 eV per atom on average, and a compound carries its elements' errors in proportion.", "The states at the Fermi level are averaged over about 0.1 eV.", "A label such as Cu1 counts that element's sites, in the structure's order.", "The formation energy is relative to double hcp La, fcc Cu, hcp Zn and diamond Ge.", "Our list of phases has no other structure of this formula, so none was compared."], "structure": {"cell": {"a": 4.263, "c": 10.129}, "sites": [["La", "2g", 0, 0.5, 0.2514], ["Cu", "1a", 0, 0, 0], ["Cu", "2g", 0, 0.5, 0.6245], ["Zn", "1b", 0.5, 0.5, 0], ["Ge", "1c", 0.5, 0.5, 0.5], ["Ge", "1d", 0, 0, 0.5], ["Ge", "2g", 0, 0.5, 0.8639]], "relaxed_in": "r²SCAN", "before_relaxation": {"source": "a calculated one from the Alexandria database", "space_group": "P-4m2", "cell": {"a": 4.293, "c": 10.201}, "sites": [["La", "2g", 0, 0.5, 0.251], ["Cu", "1a", 0, 0, 0], ["Cu", "2g", 0, 0.5, 0.6258], ["Zn", "1b", 0.5, 0.5, 0], ["Ge", "1c", 0.5, 0.5, 0.5], ["Ge", "1d", 0, 0, 0.5], ["Ge", "2g", 0, 0.5, 0.8636]]}}, "values": {"formation_energy_eV_per_atom": -0.58, "energy_above_hull_meV_per_atom": 5, "cohesive_energy_eV_per_atom": 4.23, "band_gap_eV": 0.0, "states_at_fermi_level_per_eV_per_atom": 0.28, "unenhanced_sommerfeld_coefficient_mJ_per_K2_per_mol_of_atoms": 0.65, "density_g_per_cm3": 7.44, "volume_Å3_per_atom": 18.41, "magnetic_order": "none", "dimensions_of_bonding": 3, "is_polar": false, "nearest_neighbours_Å": {"Cu–Ge": 2.43, "Zn–Ge": 2.54, "La–Ge": 3.23}, "neighbours": {"La": "8 Ge (4 at 3.23 and 4 at 3.30 Å), 6 Cu (4 at 3.27 and 2 at 3.32 Å) and 2 Zn at 3.32 Å [1 more Ge at 3.92 Å]", "Cu1": "4 Ge at 2.54 Å, 4 Zn at 3.01 Å and 4 La at 3.32 Å", "Cu2": "5 Ge (1 at 2.43 and 4 at 2.48 Å) and 4 La at 3.27 Å", "Zn": "4 Ge at 2.54 Å, 4 Cu at 3.01 Å and 4 La at 3.32 Å", "Ge1 and Ge2": "4 Cu at 2.48 Å, 4 Ge at 3.01 Å and 4 La at 3.30 Å", "Ge3": "3 Cu (1 at 2.43 and 2 at 2.54 Å), 2 Zn at 2.54 Å and 4 La at 3.23 Å"}, "shortest_distances_of_other_pairs_Å": {"Cu–Cu": 3.93}, "lowest_mixture_of_other_formulas": [{"formula": "LaCu2Ge2", "space_group": "I4/mmm", "share_of_atoms": 0.7, "formation_energy_eV_per_atom": -0.601, "structure_is_from": "the Materials Project"}, {"formula": "La2Zn6Ge3", "space_group": "P-62m", "share_of_atoms": 0.147, "formation_energy_eV_per_atom": -0.513, "structure_is_from": "the Materials Project"}, {"formula": "LaCuGe2", "space_group": "Cmcm", "share_of_atoms": 0.08, "formation_energy_eV_per_atom": -0.678, "structure_is_from": "the Materials Project"}, {"formula": "La2Zn3Ge6", "space_group": "Cmcm", "share_of_atoms": 0.073, "formation_energy_eV_per_atom": -0.484, "structure_is_from": "the Materials Project"}], "energy_above_that_mixture_meV_per_atom": 5}, "notes_on_the_results": {"notes": ["No lower state came from starting with parallel spins."]}, "run_times": {"relaxation_and_ground_state": ["The learned potential PET-MAD, first guess at the structure, which DFT may not use (10 atoms): 13 s on 4 vCPUs (AMD EPYC).", "r²SCAN single point, 5 runs (10 atoms): from 13 s (192 k-points, light settings) to 29 s (486 k-points) on 4 vCPUs (AMD EPYC), summing to 1.8 min.", "r²SCAN relaxation (10 atoms, 196 k-points, 4 steps): 22 s on 4 vCPUs (AMD EPYC).", "r²SCAN single point with band energies (10 atoms, 256 k-points, bands at 126 k-points): 16 s on 16 vCPUs (AMD EPYC).", "Together these used 14 vCPU-minutes."]}}